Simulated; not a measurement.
{"property": "adsorption energy", "adsorbate": "RuO4", "adsorbate_name": "ruthenium tetroxide", "adsorbate_formula": "O4Ru", "surface": "bare TiN(100)", "series": ["Adsorption of compounds of Ru on bare TiN(100), changing the ligands", "Adsorption of RuO4 on the bare (100) faces of cubic nitrides and carbides, changing the compound", "Adsorption of RuO4 on the metals, nitrides and oxides that meet in selective deposition, changing the surface"], "definition": "The energy of the slab with one adsorbate, less those of the relaxed clean slab and the free adsorbate, so that a negative one means binding. It has no zero-point, thermal or spin–orbit term.", "method": "Plane-wave PAW DFT, with a dipole correction and Gaussian smearing of 0.2 eV, extrapolated to none. r²SCAN+rVV10 relaxed the slabs at a cutoff of 570 eV with a shifted 2×2 mesh, and their energies are single points with a Γ-centred 3×3 mesh. rev-vdW-DF2 and vdW-DF2 each relaxed the lowest structure and its references again, with no search of its own (so a looser form may be lower in it) and with the slab scaled to its own lattice, at 510 eV (570 for vdW-DF2). The free adsorbate is in a box, at Γ with 0.01 eV of smearing. The DFT code's cutoffs are the middle of a smooth edge, and its single points have its search for lower electronic states. The slab's runs have no spin, and that with the adsorbate was tested for a magnetic state.", "slab": "The slab was cut from the bulk crystal, with 4 atomic layers. The lowest 2 are held at the bulk's places. Its cell has 52 Ti and 52 N, and one adsorbate on one side, which is 0.86 per nm².", "search": "The learned potential PET-MAD with D3 and another learned potential proposed poses from 208 starts and 48 further moves. DFT took a few steps in 8 trials, and went on to relax 2. The search was for the whole molecule, and didn't look for its reactions, whose products may lie much lower. Starts were put in contact, so a barrier may lie between the gas and a structure here.", "known_errors": "Against 5 measured energies of small molecules on RuO₂, IrO₂ and TiN, r²SCAN+rVV10 failed our check. It missed them by 0.47 eV on average (41% of their mean), mostly binding too strongly. The other methods' errors in the energies were 31% in rev-vdW-DF2, 17% in vdW-DF2 and 36% in RPBE. None of those adsorbates had Ru. Against the RPA on its own structures, on Cu, Ru, Mo and TiN, r²SCAN+rVV10 bound molecules more strongly by 0.42 eV on average (44%, in 38 cases), and atoms and radicals by 0.45 eV (12%, in 17). rev-vdW-DF2 did so by 21% and 13%. In 70 random cases, two searches that were at least as thorough as this one differed by over 0.05 eV in five (by up to 1.2 eV, or about 50%), and in a sixth only one of them found a minimum with the molecule whole. So a lower structure is missed in a few per cent or more. In 25 cases, 1.3 to 2 times the area moved the energy by 0.02 eV on average (1%), and 0.19 at most. On ten metallic faces two more held layers moved CO's and O's energies by 0.06 eV on average (2%), and by 0.13 at most. ", "doubts": ["Some of these results are doubtful; see the notes after them."], "adsorption_energy_eV": {"r²SCAN+rVV10": -8.75, "rev-vdW-DF2": -7.29, "vdW-DF2": -8.0}, "agreement": "The 3 functionals agree on the sign. They span 1.46 eV, or 17% of r²SCAN+rVV10's value.", "in_r²SCAN+rVV10": {"geometry": {"about": "A bond here is a distance within 0.4 Å of the sum of two covalent radii, or 0.3 Å with H.", "binding": "4 of its O are each bonded to 1 Ti of the surface; its Ru is bonded to 1 N of the surface.", "bonds_to_the_surface": {"adsorbate O (which had bonds to 1 Ru) to surface Ti (which had 5 N among its neighbours)": {"ang": [1.73, 1.73, 1.73, 1.73], "bond_index_ICOBI": [1.44, 1.44, 1.44, 1.43]}, "adsorbate Ru (which had bonds to 4 O) to surface N (which had bonds to 5 Ti)": {"ang": [1.98], "bond_index_ICOBI": [0.64]}}, "height_of_its_lowest_Ru_over_the_outermost_N_and_Ti_ang": 1.94, "its_most_changed_bonds_free_and_adsorbed_ang": {"Ru–O": [[1.682, 2.05], [1.682, 2.049], [1.682, 2.048], [1.682, 2.047]]}, "largest_move_in_the_slab_but_for_H_ang": {"Ti": 0.47}, "shortest_distance_to_its_periodic_images_ang": 6.81}, "parts_of_the_energy_eV": {"straining_the_slab": 4.6, "straining_the_adsorbate": 10.65, "joining_the_two_in_those_shapes": -24.0}, "rVV10's_term_within_the_whole_eV": -0.42, "bader_charges_e": {"net_on_the_adsorbate's_atoms": -2.63, "at_its_closest_bonds_before_and_after": {"adsorbate O (which had bonds to 1 Ru)": [-0.61, -0.98], "surface Ti (which had 5 N among its neighbours)": [1.84, 2.01], "adsorbate Ru (which had bonds to 4 O)": [2.42, 1.28], "surface N (which had bonds to 5 Ti)": [-1.78, -1.61]}}, "dipole_of_the_free_adsorbate_debye": 0.0, "work_function_clean_and_covered_eV": [2.78, 4.55], "d_band_centre_of_the_clean_site_from_the_fermi_level_eV": {"Ti": 0.83}, "vibrations": {"about": "Harmonic and unscaled. The slab is fixed but for atoms bonded to the adsorbate (unless 6.5 or more times as heavy as their partner), so some modes are partly the slab's. The zero-point change is with all of it fixed. The adsorbed list has only modes with over 12% of their kinetic energy on the adsorbate, so it may lack the Ru–N stretching against the surface, in which mostly the slab's lighter atom moves. Modes against the surface are rough, and those under 100 cm⁻¹ aren't listed.", "free_per_cm": [987, 986, 986, 966, 363, 363, 363, 336, 336], "adsorbed_per_cm": [786, 770, 770, 763, 476, 466, 434, 434, 418, 418, 310, 285, 281, 281, 268, 233, 220, 209, 209, 205, 170, 170, 155, 142], "change_of_zero_point_energy_on_adsorption_eV": 0.01}, "other_relaxed_structures": [{"binding": "It is split into Ru (bonded to the surface's Ti) and 4 × O (bonded to the surface's Ti). Within the adsorbate 4 Ru–O bonds opened. Within the slab 4 Ti–N bonds opened.", "energy_from_the_same_zero_eV": -7.79}], "structure": {"about": "In Å, from the slab's nearest atom, with z along the outward normal.", "cell_ang": [[10.77, 0.0, 0.0], [0.0, 10.77, 0.0], [0.0, 0.0, 23.0]], "adsorbate": ["Ru -0.43 2.14 1.60", "O 1.57 2.54 1.73", "O -0.84 4.14 1.73", "O -0.02 0.14 1.73", "O -2.43 1.73 1.73"], "nearest_atoms_of_the_slab": ["Ti 0.00 0.00 0.00", "Ti -2.56 1.70 0.00", "Ti 1.70 2.56 0.00", "Ti -0.86 4.26 0.00", "N -0.43 2.13 -0.38", "N 1.25 4.65 -0.38", "N 2.09 0.46 -0.38", "N -2.95 3.81 -0.38", "N -2.11 -0.39 -0.38", "N -1.26 6.29 -0.34", "N 3.73 2.96 -0.34", "N -4.59 1.30 -0.34", "N 0.40 -2.02 -0.34", "Ti 0.82 6.69 -0.47", "Ti -4.99 3.39 -0.47", "Ti -3.35 5.87 -0.47", "Ti 3.31 5.05 -0.47", "Ti 4.13 0.88 -0.47", "Ti -1.68 -2.42 -0.47", "Ti 2.49 -1.60 -0.47", "Ti -4.17 -0.78 -0.47"]}}, "as_the_other_functionals_relaxed_it": {"rev-vdW-DF2": {"lattice_longer_by_percent": 0.1, "bond_from_its_O_to_Ti_ang": 1.75}, "vdW-DF2": {"lattice_longer_by_percent": 2.5, "binding": "4 of its O are each bonded to 1 Ti of the surface; its Ru is bonded to 1 N of the surface. Within the slab 4 Ti–N bonds opened.", "bond_from_its_O_to_Ti_ang": 1.75}}, "orbital_levels_from_the_vacuum_eV": {"about": "An empty level within 1.2 eV of the vacuum is left out.", "r²SCAN+rVV10": {"free_adsorbate": {"highest_filled": -9.23, "lowest_empty": -5.73}}}, "notes_on_the_results": {"doubts": ["It counts as whole, but has 4 Ru–O bonds stretched by over 18%, and so has gone part of the way to a reaction."]}, "runs_below": "They are those on the slab with its adsorbate, and any that ran out of memory. The references' had like inputs, and are left out with their warnings. The first steps were stopped after six on purpose, which the DFT code can call a failure.", "run_times": ["relaxations with a learned potential, and not DFT (109 atoms): 37 s on one shared H100.", "search for poses with the learned potential PET-MAD-S 1.6.0 and D3 (109 atoms): 807 s on 16 vCPUs (AMD EPYC).", "r²SCAN+rVV10 first steps from several poses in the DFT code, 2 runs (109 atoms): 485 to 725 s each on 8 vCPUs (AMD EPYC).", "r²SCAN+rVV10 forces at displaced structures, for vibrations, in the DFT code (109 atoms): 3,813 s on 8 vCPUs (AMD EPYC).", "r²SCAN+rVV10 single point (109 atoms): 1,243 s on 16 vCPUs (AMD EPYC).", "r²SCAN+rVV10 single point (109 atoms): 428 s on 8 vCPUs (AMD EPYC).", "rev-vdW-DF2 relaxation (109 atoms): 137 s on 8 vCPUs (AMD EPYC).", "rev-vdW-DF2 single point (109 atoms): 126 s on 8 vCPUs (AMD EPYC).", "vdW-DF2 relaxation (109 atoms): 212 s on 8 vCPUs (AMD EPYC).", "vdW-DF2 single point (109 atoms): 174 s on 8 vCPUs (AMD EPYC)."]}